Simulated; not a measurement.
{"formula": "NaGaBr4", "space_group": "Pnma", "property": "phonon spectrum", "method": {"name": "harmonic phonons by finite displacements in r²SCAN+rVV10", "program": "The DFT code for the forces and phonopy 4.13 for the interpolation, with our own scripts for the force constants and sums", "known_error": "In our tests of r²SCAN on insulators without moments, the highest optical frequency at Γ, without any longitudinal shift, was typically 1.3% from the measured one (91 crystals) and the entropy at 298 K 1.2% (62), with nine in ten within about 6 and 4%, but one soft polar mode was 30% too low."}, "notes": ["The force constants are from frozen waves at 8 distinct wavevectors, on a superlattice that is at least 14 Å across.", "The LO–TO splitting is from Born charges and ε∞ found by perturbation theory with r²SCAN.", "The optical frequencies at Γ are without the shift of the longitudinal modes.", "The sums over the modes are given whether or not the crystal survives to each temperature, and leave out anharmonicity and thermal expansion.", "An instability between the calculated wavevectors could be missed, as could a weak one to a uniform strain.", "The Debye temperature is that of a Debye spectrum with the same mean frequency, and can lie far from the usual one, which rests on the sound waves.", "The dispersion's lines are in the reciprocal axes of the conventional cell, and run from Γ up to the wave that doubles the primitive cell. A point with * is interpolated, which is least sure for the lowest branches, and can make a real mode imaginary. At ζ = 0 the longitudinal modes have their shift for that direction.", "Wavevectors q are in the reciprocal axes of the conventional cell.", "The remaining notes are on the crystal's structure and ground state.", "The gap of a halide in r²SCAN+rVV10 is typically 25 to 35% too narrow, by our tests."], "caution": "Some of these results are doubtful; see the notes after them.", "values": {"has_imaginary_modes": null, "highest_frequency_cm-1": 304, "optical_frequencies_at_gamma_cm-1": [15, 18, 24, 25, 28, 30, 35, 35, 37, 41, 42, 42, 45, 46, 48, 49, 51, 52, 53, 59, 61, 65, 69, 74, 77, 80, 81, 82, 83, 86, 91, 92, 93, 96, 97, 101, 107, 111, 112, 112, 113, 113, 114, 116, 120, 134, 134, 140, 148, 155, 156, 160, 164, 206, 206, 207, 207, 254, 255, 263, 265, 275, 279, 279, 280, 286, 290, 295, 302], "highest_longitudinal_frequency_at_gamma_cm-1": 304, "frequencies_at_zone_boundary_cm-1": {"q = (1/2, 0, 0)": [10, 10, 17, 17, 21, 21, 26, 26, 29, 29, 36, 36, 40, 40, 43, 43, 47, 47, 52, 52, 52, 52, 59, 59, 67, 67, 76, 76, 80, 80, 82, 82, 89, 89, 95, 95, 98, 98, 102, 102, 111, 111, 112, 112, 114, 114, 119, 119, 137, 137, 151, 151, 156, 156, 166, 166, 206, 206, 207, 207, 254, 254, 264, 264, 277, 277, 279, 279, 293, 293, 302, 302], "q = (1/2, 0, 1/2)": [21, 21, 26, 26, 28, 28, 30, 30, 34, 34, 38, 38, 41, 41, 43, 43, 45, 45, 49, 49, 52, 52, 55, 55, 69, 69, 73, 73, 82, 82, 87, 87, 88, 88, 91, 91, 99, 99, 101, 101, 110, 110, 110, 110, 112, 112, 118, 118, 137, 137, 142, 142, 155, 155, 166, 166, 206, 206, 207, 207, 258, 258, 259, 259, 281, 281, 281, 281, 294, 294, 297, 297], "q = (0, 0, 1/2)": [21, 21, 26, 26, 29, 29, 32, 32, 34, 34, 38, 38, 40, 40, 40, 40, 44, 44, 49, 49, 55, 55, 56, 56, 69, 69, 73, 73, 80, 80, 87, 87, 88, 88, 92, 92, 99, 99, 102, 102, 110, 110, 110, 110, 112, 112, 118, 118, 134, 134, 145, 145, 155, 155, 166, 166, 206, 206, 207, 207, 258, 258, 259, 259, 280, 280, 285, 285, 290, 290, 299, 299], "q = (0, 1/2, 0)": [22, 22, 24, 24, 30, 30, 34, 34, 36, 36, 40, 40, 41, 41, 47, 47, 51, 51, 52, 52, 60, 60, 61, 61, 72, 72, 73, 73, 81, 81, 85, 85, 91, 91, 93, 93, 99, 99, 101, 101, 106, 106, 113, 113, 123, 123, 124, 124, 134, 134, 142, 142, 154, 154, 155, 155, 204, 204, 204, 204, 266, 266, 270, 270, 276, 276, 280, 280, 286, 286, 293, 293], "q = (1/2, 1/2, 0)": [24, 24, 24, 24, 31, 31, 31, 31, 38, 38, 38, 38, 44, 44, 44, 44, 51, 51, 51, 51, 61, 61, 61, 61, 72, 72, 72, 72, 84, 84, 84, 84, 91, 91, 91, 91, 99, 99, 99, 99, 110, 110, 110, 110, 123, 123, 123, 123, 139, 139, 139, 139, 154, 154, 154, 154, 204, 204, 204, 204, 268, 268, 268, 268, 278, 278, 278, 278, 290, 290, 290, 290], "q = (0, 1/2, 1/2)": [29, 29, 30, 30, 34, 34, 38, 38, 38, 38, 40, 40, 40, 40, 43, 43, 46, 46, 52, 52, 60, 60, 62, 62, 71, 71, 75, 75, 79, 79, 89, 89, 89, 89, 96, 96, 97, 97, 102, 102, 106, 106, 112, 112, 119, 119, 120, 120, 134, 134, 142, 142, 154, 154, 154, 154, 204, 204, 204, 204, 264, 264, 267, 267, 278, 278, 280, 280, 288, 288, 295, 295], "q = (1/2, 1/2, 1/2)": [32, 32, 32, 32, 35, 35, 35, 35, 38, 38, 38, 38, 42, 42, 42, 42, 50, 50, 50, 50, 60, 60, 60, 60, 71, 71, 71, 71, 86, 86, 86, 86, 92, 92, 92, 92, 99, 99, 99, 99, 110, 110, 110, 110, 119, 119, 119, 119, 138, 138, 138, 138, 154, 154, 154, 154, 204, 204, 204, 204, 265, 265, 265, 265, 279, 279, 279, 279, 291, 291, 291, 291]}, "dispersion_cm-1": {"(ζ, 0, 0)": {"ζ = 0": [0, 0, 0, 15, 18, 24, 25, 28, 30, 35, 35, 37, 41, 42, 42, 45, 46, 48, 49, 51, 52, 53, 60, 61, 65, 69, 74, 77, 80, 81, 82, 83, 86, 91, 92, 93, 97, 97, 101, 107, 111, 111, 112, 113, 114, 114, 116, 120, 134, 140, 148, 153, 155, 156, 164, 167, 206, 206, 207, 207, 254, 255, 263, 265, 275, 279, 279, 280, 290, 295, 302, 302], "ζ = 1/4*": [5, 9, 13, 15, 19, 24, 25, 25, 27, 35, 37, 37, 39, 43, 43, 44, 44, 47, 49, 52, 53, 54, 59, 60, 66, 68, 75, 77, 79, 81, 82, 82, 88, 90, 92, 95, 96, 97, 101, 106, 111, 111, 112, 113, 113, 114, 118, 120, 135, 139, 149, 153, 155, 156, 165, 167, 206, 206, 207, 207, 254, 255, 263, 265, 276, 278, 279, 279, 291, 294, 302, 302], "ζ = 1/2": [10, 10, 17, 17, 21, 21, 26, 26, 29, 29, 36, 36, 40, 40, 43, 43, 47, 47, 52, 52, 52, 52, 59, 59, 67, 67, 76, 76, 80, 80, 82, 82, 89, 89, 95, 95, 98, 98, 102, 102, 111, 111, 112, 112, 114, 114, 119, 119, 137, 137, 151, 151, 156, 156, 166, 166, 206, 206, 207, 207, 254, 254, 264, 264, 277, 277, 279, 279, 293, 293, 302, 302]}, "(0, ζ, 0)": {"ζ = 0": [0, 0, 0, 15, 18, 25, 28, 30, 35, 35, 36, 37, 41, 42, 42, 45, 46, 48, 49, 51, 52, 53, 59, 61, 65, 69, 76, 77, 80, 81, 82, 83, 86, 91, 92, 93, 97, 97, 101, 107, 111, 112, 113, 113, 114, 116, 120, 128, 134, 134, 140, 148, 155, 156, 160, 164, 206, 206, 207, 207, 254, 263, 265, 275, 277, 279, 279, 279, 286, 290, 295, 302], "ζ = 1/4*": [10, 12, 24, 26, 27, 28, 31, 33, 34, 35, 36, 41, 42, 43, 44, 47, 47, 49, 49, 51, 56, 56, 58, 58, 70, 71, 74, 76, 77, 82, 84, 85, 88, 91, 91, 93, 97, 98, 101, 104, 108, 111, 112, 115, 117, 118, 122, 128, 134, 134, 140, 146, 154, 155, 158, 161, 205, 205, 206, 206, 259, 266, 267, 275, 275, 278, 280, 280, 286, 288, 292, 298], "ζ = 1/2": [22, 22, 24, 24, 30, 30, 34, 34, 36, 36, 40, 40, 41, 41, 47, 47, 51, 51, 52, 52, 60, 60, 61, 61, 72, 72, 73, 73, 81, 81, 85, 85, 91, 91, 93, 93, 99, 99, 101, 101, 106, 106, 113, 113, 123, 123, 124, 124, 134, 134, 142, 142, 154, 154, 155, 155, 204, 204, 204, 204, 266, 266, 270, 270, 276, 276, 280, 280, 286, 286, 293, 293]}, "(0, 0, ζ)": {"ζ = 0": [0, 0, 0, 15, 18, 24, 25, 28, 30, 35, 35, 37, 41, 42, 42, 45, 46, 48, 49, 51, 52, 53, 59, 61, 65, 69, 74, 77, 80, 81, 82, 83, 86, 91, 92, 93, 97, 97, 101, 107, 111, 111, 112, 113, 113, 114, 116, 120, 134, 134, 145, 148, 155, 156, 160, 172, 206, 206, 207, 207, 254, 255, 263, 265, 279, 279, 279, 286, 290, 292, 295, 304], "ζ = 1/4*": [12, 16, 20, 22, 24, 27, 29, 29, 30, 34, 36, 36, 37, 41, 44, 45, 47, 48, 48, 50, 51, 54, 57, 60, 66, 70, 73, 76, 80, 81, 83, 86, 87, 89, 91, 95, 96, 99, 100, 105, 110, 111, 111, 112, 112, 113, 117, 120, 134, 134, 145, 147, 155, 155, 162, 170, 206, 206, 207, 207, 255, 256, 262, 263, 279, 280, 282, 287, 289, 291, 296, 302], "ζ = 1/2": [21, 21, 26, 26, 29, 29, 32, 32, 34, 34, 38, 38, 40, 40, 40, 40, 44, 44, 49, 49, 55, 55, 56, 56, 69, 69, 73, 73, 80, 80, 87, 87, 88, 88, 92, 92, 99, 99, 102, 102, 110, 110, 110, 110, 112, 112, 118, 118, 134, 134, 145, 145, 155, 155, 166, 166, 206, 206, 207, 207, 258, 258, 259, 259, 280, 280, 285, 285, 290, 290, 299, 299]}}, "density_of_states": {"bin_width_cm-1": 20, "percent_of_modes": [1, 15, 16, 7, 14, 12, 5, 7, 1, 0, 6, 0, 1, 8, 7, 0]}, "mean_frequency_cm-1": 120, "mean_frequency_by_element_cm-1": {"Na": 123, "Ga": 193, "Br": 100}, "debye_temperature_of_the_mean_frequency_K": 229, "widest_gap_cm-1": 47, "branch_groups": [{"branches": 56, "range_cm-1": [0, 172], "kinetic_energy_percent": {"Br": 70, "Na": 21}}, {"branches": 4, "range_cm-1": [204, 207], "kinetic_energy_percent": {"Br": 100}}, {"branches": 12, "range_cm-1": [254, 304], "kinetic_energy_percent": {"Ga": 60, "Br": 39}}], "zero_point_energy_meV_per_atom": 22.2, "vibrational_free_energy_meV_per_atom": {"50 K": 20, "100 K": 12, "200 K": -19, "298 K": -61, "600 K": -234, "1000 K": -524}, "vibrational_entropy_J_per_K_mol_atoms": {"50 K": 10.6, "100 K": 21.7, "200 K": 36.4, "298 K": 45.8, "600 K": 62.9, "1000 K": 75.6}, "isochoric_heat_capacity_J_per_K_mol_atoms": {"50 K": 13.0, "100 K": 19.1, "200 K": 22.9, "298 K": 24.0, "600 K": 24.7, "1000 K": 24.9}, "isochoric_specific_heat_at_298_K_J_per_g_K": 0.349, "mean_on_site_force_constant_N_per_m": {"Na": 23, "Ga": 200, "Br": 74}, "rms_displacement_along_one_axis_at_298_K_Å": null, "rms_displacement_along_one_axis_at_0_K_Å": null, "rms_displacement_by_axis_at_298_K_Å": null}, "structure": {"cell": {"a": 13.708, "b": 7.376, "c": 7.336}, "sites": [["Na", "4c", 0.153, 0.25, 0.0503], ["Ga", "4c", 0.3992, 0.25, 0.2972], ["Br", "4c", 0.037, 0.25, 0.3854], ["Br", "4c", 0.4476, 0.25, 0.6034], ["Br", "8d", 0.2008, 0.4987, 0.7346]], "relaxed_in": "r²SCAN+rVV10", "starting_structure": "a calculated one from the Materials Project"}, "ground_state": {"method": "r²SCAN+rVV10", "program": "dft", "energy_above_hull_meV_per_atom": 0, "magnetic_order": "none"}, "notes_on_the_results": {"notes": ["The zone's boundary is listed only where a wave doubles the cell. The softest mode there has 76% of its kinetic energy on Br and 15% on Ga, and moves the atoms mostly along b. Na moves furthest.", "A mode at Γ or on the zone's boundary is too soft, beside the calculation's noise, to be sure of its frequency or that it's real, so the displacements are unsettled and may be far off, and the sums at 50 to 200 K are less sure than the rest."]}, "run_times": {"this_property": ["r²SCAN+rVV10 single point, 92 runs: from 12 s (24 atoms, 32 k-points) to 42 s (48 atoms, 16 k-points) on 16 vCPUs, summing to 40 min.", "r²SCAN DFPT permittivity and Born charges with their ground state (24 atoms, 18 k-points, further k-points of its own for the field's response): 37 s on 16 vCPUs (AMD EPYC).", "phonopy, phonon spectrum and thermal properties from given force constants (24 atoms): 4 s on 4 vCPUs (AMD EPYC).", "phonopy, phonon density of states from given force constants (24 atoms): 2 s on 4 vCPUs (AMD EPYC).", "phonopy, phonon dispersion from given force constants (24 atoms): 2 s on 4 vCPUs (AMD EPYC).", "Together these used 11 vCPU-hours."]}}